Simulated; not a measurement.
{"formula": "C10H10O7", "space_group": "P-1", "property": "band gap", "method": {"name": "HSE06, without phonons or spin–orbit coupling, but for the values that name the coupling", "program": "dft", "known_error": "In our tests on crystals of molecules or rare-gas atoms, HSE06's gap was 2 to 4.6 eV narrower than our G₀W₀'s and 3.8 narrower than one measured band gap, though 0.3 above one edge of absorption."}, "notes": ["HSE06's band edges were sought on its k-mesh, at points where the ground state's bands lie at or near their edges, and where its own levels pointed to a narrower gap. So a place that symmetry doesn't fix is usually taken from those bands, and is only rough.", "Coordinates of k are in the reciprocal axes of the conventional cell."], "values": {"band_gap_eV": 4.54, "gap_type": "indirect", "valence_top_at": "zone-boundary point k = (0.5, 0.5, −0.5)", "conduction_bottom_at": "zone-boundary point k = (0, 0.5, 0)", "least_direct_gap_eV": 4.7, "least_direct_gap_at": "near k = (0.33, 0.33, −0.33)", "band_gap_with_spin_orbit_eV": 4.54}, "structure": {"cell": {"a": 7.539, "b": 8.852, "c": 8.822, "alpha": 113.43, "beta": 108.89, "gamma": 95.63}, "sites": [["C", "2i", 0.005, 0.3053, 0.3101], ["C", "2i", 0.0553, 0.6109, 0.7948], ["C", "2i", 0.0593, 0.546, 0.2504], ["C", "2i", 0.1798, 0.3811, 0.4609], ["C", "2i", 0.1833, 0.146, 0.9284], ["C", "2i", 0.2331, 0.6219, 0.4023], ["C", "2i", 0.2492, 0.6845, 0.9467], ["C", "2i", 0.2485, 0.3036, 0.5834], ["C", "2i", 0.293, 0.5397, 0.5077], ["C", "2i", 0.3485, 0.7911, 0.4499], ["H", "2i", 0.0124, 0.6121, 0.1707], ["H", "2i", 0.0268, 0.1202, 0.8578], ["H", "2i", 0.0876, 0.8146, 0.7229], ["H", "2i", 0.1884, 0.1234, 0.6412], ["H", "2i", 0.2128, 0.0864, 0.0181], ["H", "2i", 0.2465, 0.284, 0.0071], ["H", "2i", 0.4016, 0.0987, 0.8579], ["H", "2i", 0.4249, 0.6283, 0.1199], ["H", "2i", 0.4254, 0.5992, 0.6284], ["H", "2i", 0.4226, 0.0295, 0.3802], ["O", "2i", 0.1326, 0.161, 0.5431], ["O", "2i", 0.2601, 0.0736, 0.7945], ["O", "2i", 0.2954, 0.5811, 0.0178], ["O", "2i", 0.3001, 0.8605, 0.3519], ["O", "2i", 0.3534, 0.8242, 0.9955], ["O", "2i", 0.4047, 0.3745, 0.7142], ["O", "2i", 0.497, 0.1417, 0.3987]], "relaxed_in": "r²SCAN+rVV10", "starting_structure": "a measured one from the Crystallography Open Database"}, "ground_state": {"method": "r²SCAN+rVV10", "program": "dft", "energy_above_hull_meV_per_atom": 152, "band_gap_eV": 3.72, "magnetic_order": "none"}, "notes_on_the_results": {"notes": ["Spin–orbit coupling doesn't change the gap in r²SCAN on this structure, and so is taken not to change HSE06's.", "The remaining notes are on the crystal's structure and ground state.", "Its volume ends 6% smaller than in the measured structure from which it began. The calculation leaves out thermal and zero-point expansion."]}, "run_times": {"this_property": ["HSE06 single point with band energies (54 atoms, 12 k-points, bands at 7 k-points): 45 s on 16 vCPUs (Intel Xeon).", "r²SCAN single point, 2 runs (54 atoms): 7 s (3×3×3 k-mesh) and 27 s (96 k-points) on 16 vCPUs (Intel Xeon).", "r²SCAN single point with band energies, 2 runs (54 atoms, 3×3×3 k-mesh): 9 s (bands at 22 k-points) and 38 s (bands at 107 k-points) on 16 vCPUs (Intel Xeon).", "r²SCAN+SOC single point with band energies (54 atoms, 3×3×3 k-mesh, with a search for the band edges over many further k-points): 22 s on 16 vCPUs (Intel Xeon).", "Together these used 39 vCPU-minutes.", "Of these, the runs added for a study of the band edges with spin–orbit coupling (methods run: r²SCAN, r²SCAN+SOC) used 27 vCPU-minutes.", "A calculation may also rest on runs that weren't added for it."]}}